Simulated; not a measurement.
{"series": "CCHC(CC)CHCHCC* → CCHCCHCHCC* + C2* on Ru(0001)", "what_changes": "the layer that covers the face", "about": "These values are gathered from the members' own records, and the series may have further members that aren't given here. A pair of members is compared in the methods that have both. The methods disagree on it if two put it in opposite orders, each by more than any stated margin, and it's otherwise too close to tell if one is within that margin. Signs are counted likewise. A percentage is null where the mean size is within the margin. Agreement between methods doesn't show that they're right.", "quantities": [{"quantity": "the top above the reactants, in eV", "methods_and_checks": ["Plane-wave PAW DFT. rev-vdW-DF2 made the structures and vibrations, from starts that learned potentials proposed, and r²SCAN+rVV10, optB88-vdW and RPBE are single points on those structures. optB88-vdW is close kin to rev-vdW-DF2, so their agreement shows little. RPBE has no dispersion, so it binds large fragments too weakly, to the slab and to each other. A star marks what is adsorbed. Energies are electronic, with no zero-point energy unless they say so. PET-MAD ran with D3 dispersion. A covered cell keeps its whole layer, and no barrier to getting through that is counted. Against 15 barriers of small molecules on Ru, Rh, Ir and NiAl, derived from measurements (three are those of functionals that match molecular beams, one of them RPBE), the mean absolute error was 0.41 eV (46% of the mean size) in rev-vdW-DF2, 0.50 (55%) in r²SCAN+rVV10, 0.35 (39%) in optB88-vdW and 0.16 (18%) in RPBE. On average rev-vdW-DF2 put the 7 from the gas 0.56 eV (77%) too low, the 5 splittings on the surface 0.29 eV (31%) too low and the 3 recombinations 0.28 eV (22%) too high. In rev-vdW-DF2, 29 differences between them of over 0.2 eV (0.87 on average) were 58% off, and 86% had the right sign. So rev-vdW-DF2 missed our pass mark (0.2 eV and 25%, with differences under 50% off and 85% right in sign). RPBE met it. Trends between faces are barely tested. No measured case had a halogen, a precursor or a large ligand, or was on Mo or a silicide. That check is of clean faces. Among spectators only two values were checked, water's binding among O on Ru and CO's barrier to burning among O on Rh (with 0.44 of a layer, against the measured 0.5), and the mean absolute error was 0.18 eV (20% of the mean size) in rev-vdW-DF2, 0.33 (37%) in r²SCAN+rVV10, 0.18 (21%) in optB88-vdW and 0.27 (30%) in RPBE. These are too few for a pass."], "members": [{"member": "none", "rev-vdW-DF2": 1.31, "r²SCAN+rVV10": 1.43, "optB88-vdW": 1.23, "RPBE": 1.04}, {"member": "O*, 8 in the cell, or 7.9 a nm²", "note": "Its own record lists doubts. ", "rev-vdW-DF2": 1.55, "r²SCAN+rVV10": 1.65, "optB88-vdW": 1.54, "RPBE": 1.45}], "agreement": {"margin": 0.05, "all methods but RPBE": {"on_each_member's_sign": {"agree": 2, "disagree": 0}, "on_each_pair's_order": {"agree": 1, "disagree": 0}}, "all methods": {"on_each_member's_sign": {"agree": 2, "disagree": 0}, "on_each_pair's_order": {"agree": 1, "disagree": 0}}, "r²SCAN+rVV10 against rev-vdW-DF2": {"on_each_member's_sign": {"agree": 2, "disagree": 0}, "on_each_pair's_order": {"agree": 1, "disagree": 0}, "mean_difference": 0.11, "mean_absolute_difference_as_percent_of_the_mean_size": 7.7, "mean_absolute_difference_in_changes_between_members_as_percent_of_their_mean_size": 8.3}, "optB88-vdW against rev-vdW-DF2": {"on_each_member's_sign": {"agree": 2, "disagree": 0}, "on_each_pair's_order": {"agree": 1, "disagree": 0}, "mean_difference": -0.045, "mean_absolute_difference_as_percent_of_the_mean_size": 3.1, "mean_absolute_difference_in_changes_between_members_as_percent_of_their_mean_size": 29.2}, "RPBE against rev-vdW-DF2": {"on_each_member's_sign": {"agree": 2, "disagree": 0}, "on_each_pair's_order": {"agree": 1, "disagree": 0}, "mean_difference": -0.185, "mean_absolute_difference_as_percent_of_the_mean_size": 12.9, "mean_absolute_difference_in_changes_between_members_as_percent_of_their_mean_size": 70.8}}}]}